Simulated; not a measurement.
{"formula": "Ba6Rh2Au", "space_group": "C2/m", "property": "plasma frequency and Fermi velocity", "method": {"name": "r²SCAN", "program": "The DFT code and BoltzTraP2 26.3.1", "known_error": "In our tests on 28 metals, its plasma frequencies missed the measured ones by 13% in the median and were mostly too high, most of all in the magnets Fe and FeSn, at 1.7 and 2.6 times the measured."}, "notes": ["BoltzTraP2 interpolated the bands from 1016 irreducible k-points. The sums over the Fermi surface are at 300 K, without spin–orbit coupling. The plasma frequency is Drude's, unscreened. All electrons are taken to have one mean free path λ, which isn't calculated. Correlations that make electrons heavier are left out."], "caution": "The crystal's structure or ground state is in some doubt; see the notes after the results.", "values": {"plasma_frequency_eV": 1.89, "rms_fermi_velocity_1e5_m_per_s": 2.82, "resistivity_times_mean_free_path_1e-16_ohm_m2": 41.7, "lowest_plasma_frequency_eV": 1.68, "highest_plasma_frequency_eV": 2.1, "resistivity_times_mean_free_path_along_best_axis_1e-16_ohm_m2": 33.6, "resistivity_times_mean_free_path_along_worst_axis_1e-16_ohm_m2": 52.7}, "structure": {"cell": {"a": 15.071, "b": 5.906, "c": 10.313, "beta": 119.4}, "sites": [["Ba", "4i", 0.023, 0, 0.7069], ["Ba", "4i", 0.2953, 0, 0.4103], ["Ba", "4i", 0.3475, 0, 0.9051], ["Rh", "4i", 0.1827, 0, 0.6169], ["Au", "2a", 0, 0, 0]], "relaxed_in": "r²SCAN", "starting_structure": "a calculated one from the Alexandria database"}, "ground_state": {"method": "r²SCAN", "program": "dft", "energy_above_hull_meV_per_atom": 46, "magnetic_order": "none", "kind_of_order_is_decided_in_this_method": false}, "notes_on_the_results": {"notes": ["The plasma frequency is 2.10 eV along b, 1.85 at 8° from [101] and 1.68 at 16° from [10−1], with a root mean square of 1.89. On their own k-mesh, these sums have 0.76 states per eV and atom at the Fermi level.", "The resistivity times λ is 33.6 × 10⁻¹⁶ Ω m² along b, 43.0 at 21° from the normal to the ab plane and 52.7 at 3° from [10−1], with a harmonic mean of 41.7.", "The remaining notes are on the crystal's structure and ground state.", "Another structure of this formula, one from Alexandria in space group P-31m, lies 33 meV per atom below the crystal."]}, "run_times": {"this_property": ["r²SCAN single point with band energies, 7 runs (9 atoms, 108 k-points): from 12 s (bands at 57 k-points) to 41 s (bands at 1,016 k-points) on 16 vCPUs (AMD EPYC), summing to 2.5 min.", "BoltzTraP2, band interpolation and Boltzmann transport, 4 runs (9 atoms, 6 bands): from 2 s (57 irreducible k-points) to 4 s (1,016 irreducible k-points) on 4 vCPUs (Intel Xeon), summing to 11 s.", "Together these used 40 vCPU-minutes."]}}